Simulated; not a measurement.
{"formula": "TiCoSb", "space_group": "F-43m", "property": "point defect", "of": {"defect": "interstitial H"}, "method": {"name": "r²SCAN supercell at one k-point, searched from several starting structures in PBEsol, corrected for its size, and set against HSE06's band edges", "program": "VASP 6.6.1, with our DFT code for the band edges and the permittivity, and pydefect 0.10.1 for the correction", "known_error": "Hydrogen's levels were 0.07 eV from measured ones on average in eight semiconductors; formation energies were 0.5 eV off for Schottky and Frenkel pairs, nearly all in halides, and a like calculation of neutral oxygen vacancies was 0.8 eV off."}, "notes": ["Charges from +1 to −1 were calculated, in a supercell of 48 atoms whose images lie 10.1 Å apart. There, at one mean-value k-point, away from Γ, VASP relaxed eleven defect structures with PBEsol, and then, with r²SCAN, the best at each charge that the defect held. A relaxation stops, often at its first step in the second functional, once it is predicted to gain under 4 meV more in the first or 8 meV in the second, and that gain is counted. One that runs out of steps may have up to 50 meV left. The size correction (after Kumagai and Oba) uses a static permittivity of 29.", "This method can miss carriers that trap themselves on low-spin Co in its oxides, so it may miss one on Co here, and a shallow level may in truth be deep.", "H₂ is taken as no richer than at 1000 K and 1 bar, and all else is at 0 K.", "The remaining notes are on the crystal's structure and ground state.", "The gap in r²SCAN is typically 20 to 30% too narrow, by our tests."], "values": {"host_band_gap_eV": 1.41, "stable_charges": [1, 0, -1], "transition_levels": [{"charges": "+1/0", "above_valence_band_eV": 1.37, "below_conduction_band_eV": 0.03, "kind": "shallow donor"}, {"charges": "0/-1", "above_valence_band_eV": 1.39, "below_conduction_band_eV": 0.02}], "formation_energy_with_fermi_level_at_valence_band_top_eV": {"+1": 0.61, "0": 1.99, "-1": 3.38}, "formation_energy_with_fermi_level_in_mid_gap_eV": 1.32, "growth_for_these_energies": {"favours_the_defect": "most", "chemical_potentials_from_elements_at_0_K_eV": {"H": -0.71}, "in_equilibrium_with": ["H₂ gas at 1000 K and 1 bar"]}}, "structure": {"cell": {"a": 5.853}, "sites": [["Ti", "4a", 0, 0, 0], ["Co", "4c", 0.25, 0.25, 0.25], ["Sb", "4b", 0.5, 0.5, 0.5]], "relaxed_in": "r²SCAN", "starting_structure": "a calculated one from the Materials Project"}, "ground_state": {"method": "r²SCAN", "program": "our DFT code", "energy_above_hull_meV_per_atom": 0, "magnetic_order": "none"}, "notes_on_the_results": {"notes": ["Aligned by the mean electrostatic potential, HSE06's valence-band top lies 0.24 eV below r²SCAN's, and its conduction-band bottom 0.02 eV below r²SCAN's, whose gap is 1.19 eV with the supercell's settings. These values leave out spin–orbit coupling, which narrows the ground state's gap by 0.02 eV. Unless it is said below, a deep level stays put while those edges move, so its depth changes by that edge's shift.", "The level (+1/0) is shallow: no deeper state of its electron was found by a search that began in PBEsol, and a hydrogen-like model with a calculated band mass of 2 free-electron masses binds it by roughly 0.032 eV.", "At a charge of +1, it has 1 Co at 1.50 Å. At a charge of −1, it has 4 Ti at 2.20 to 2.46 Å and 3 Sb at 2.55 to 2.66 Å.", "The level (0/−1) lies so near the conduction-band bottom that the charge −1 may not be stable. Only its likeliest places were calculated, so a lower one may have been missed. Only the nearest neighbours are listed, so longer bonds may be left out. HSE06 may make the gap of a non-magnetic compound of Co far too wide, as it does pyrite's by over 1 eV, so levels may lie nearer one edge or both than is given. The edges' error also passes into the formation energies of charged states, and of those with a shallow or localised carrier."]}, "run_times": {"this_property": ["Our DFT code, r²SCAN single point (3 atoms, 6×6×6 k-mesh): 4 s on 4 vCPUs (Intel Xeon 6975P-C).", "Our DFT code, HSE06 single point with band energies (3 atoms, 7×7×7 k-mesh, bands at 5 k-points): 44 s on 16 vCPUs (AMD EPYC).", "Our DFT code, r²SCAN single point with band energies (3 atoms, 7×7×7 k-mesh, bands at 4 k-points): 5 s on 4 vCPUs (AMD EPYC).", "Our DFT code, r²SCAN DFPT Γ-point phonons, permittivity and Born charges with their ground state (3 atoms, 7×7×7 k-mesh, further k-points of its own for the field's response): 8 s on 4 vCPUs (AMD EPYC).", "pydefect, finite-size charge corrections, 11 runs: 2 to 3 s each on 4 vCPUs (AMD EPYC), summing to 29 s.", "Its runs, timed or not, include those on the perfect crystal, and any on an element, but not those behind its hull of competing phases."]}}